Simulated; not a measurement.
{"formula": "Cr2MnIrN", "space_group": "Pmm2", "property": "altermagnetism and spin splitting", "method": {"name": "r²SCAN", "program": "dft", "known_error": "Its classing of a given order agreed with a second analysis for all 137 antiferromagnets in our tests, so it is as sure as the calculated order and structure."}, "notes": ["The values leave out spin–orbit coupling.", "The remaining notes are on the crystal's structure and ground state.", "A non-collinear magnetic order, of which none was calculated, may be lower.", "r²SCAN can give a metal moments that are too large, or that the real one lacks, and can choose the wrong order."], "values": {"is_altermagnet": false, "largest_spin_moment_within_a_sphere_μB": 3.0}, "structure": {"cell": {"a": 3.879, "b": 3.914, "c": 3.956}, "sites": [["Cr", "1a", 0, 0, 0], ["Cr", "1c", 0.5, 0, 0.4691], ["Mn", "1b", 0, 0.5, 0.5285], ["Ir", "1d", 0.5, 0.5, 0.9943], ["N", "1a", 0, 0, 0.5025]], "relaxed_in": "r²SCAN", "starting_structure": "a calculated one from the Alexandria database"}, "ground_state": {"method": "r²SCAN", "program": "dft", "energy_above_hull_meV_per_atom": 132, "magnetic_order": "antiferromagnetic"}, "notes_on_the_results": {"notes": ["In the calculated order, spins are opposed in all of the Cr1–Cr2 pairs at 2.68 Å and in all of the Cr1–Mn pairs at 2.70 Å. An element's sites are numbered as they come in the structure. The real crystal's pattern can be another.", "It isn't an altermagnet, since a translation takes one spin's atoms to the other's, which makes the two spins' bands the same at every k-point. None of the orders that were searched is one.", "The remaining notes are on the crystal's structure and ground state.", "The crystal's relaxation began in space group P4/mmm with 5 atoms in the primitive cell, and didn't keep that symmetry."]}}